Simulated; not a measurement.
{"formula": "Sr2Ni15Zn2", "space_group": "R-3m", "property": "magnetic ground state among collinear orders", "method": {"name": "r²SCAN", "program": "dft", "known_error": "On metals of V to Ni other than oxides and halides in our tests, it told rightly whether a magnet has a net moment or is an antiferromagnet in 82 of 96, made strong magnets' net moments 14% too large on average, and gave moments to 13 of 22 that have no magnetic order. Its competing phases and elements may have used any of our builds. Put on one zero, their energies agreed within 0.13 meV per atom in nine of ten, but about one magnetic run in fifty ended in another state."}, "notes": ["The moments are spins alone, and a site's is that within a sphere whose radius is about 0.4 of its atom's shortest bond.", "A label such as Ni1 counts that element's sites, in the structure's order.", "Moments that are too large can reverse the polarisation's sign, as they do in iron.", "In our tests r²SCAN made most magnetic metals' net moments too large, a few by over half. A weak moment can be several times too large, and even a large one may not be real."], "caution": "Some of these results are doubtful; see the notes after them.", "values": {"magnetic_order": "ferromagnetic", "kind_of_order_is_decided_in_this_method": true, "net_moment_μB_per_formula_unit": 7.08, "magnetisation_T": 0.33, "site_moments_μB": {"Sr": -0.05, "Ni1": 0.53, "Ni2": 0.6, "Ni3": 0.54}, "spin_polarisation_at_fermi_level_percent": -66, "list_of_orders": [{"order": "parallel spins", "energy_meV_per_magnetic_atom": 0}, {"order": "spins opposed in half of the Ni1–Ni2 pairs at 2.38 Å, none of the Ni1–Ni3 pairs at 2.40 Å and all of the Ni3–Ni3 pairs at 3.78 Å (0.2 to 0.6 μB on Ni)", "energy_meV_per_magnetic_atom": 28}, {"order": "spins opposed in none of the Ni1–Ni3 pairs at 2.40 Å and all of the Ni3–Ni3 pairs at 3.78 Å (0.5 μB on only 3/5 of the Ni)", "energy_meV_per_magnetic_atom": 28}]}, "structure": {"cell": {"a": 8.423, "c": 12.116}, "sites": [["Sr", "6c", 0, 0, 0.349], ["Ni", "9d", 0.5, 0, 0.5], ["Ni", "18f", 0.2872, 0, 0], ["Ni", "18h", 0.1624, 0.8376, 0.1776], ["Zn", "6c", 0, 0, 0.1002]], "relaxed_in": "r²SCAN", "starting_structure": "a calculated one from the Alexandria database"}, "ground_state": {"method": "r²SCAN", "program": "dft", "energy_above_hull_meV_per_atom": 47}, "notes_on_the_results": {"notes": ["By their coarse meshes of k-points, the list's energies can be several meV off.", "The polarisation is averaged over about 0.1 eV, and is negative since it favours the minority spin.", "This is the lowest state found from 12 collinear starts. The list's distances and energies, per Ni, are from rougher runs with fewer k-points, on the structure relaxed from parallel spins. With the two compared states relaxed and with the full k-points, the best other state lies 26 meV per Ni higher. The list leaves out further states, from +30 up."]}}